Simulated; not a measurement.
{"material": "amorphous Si₇₅Al₂₅ oxynitride with 47% N", "nominal_atomic_percent": {"Al": 9.93, "N": 28.34, "O": 31.95, "Si": 29.78}, "how_its_cells_were_made": "The learned potential PET-MAD-S 1.6 cooled 6 melts of about 98 atoms (starting temperature 3800 to 4300 K) at 84 to 95 K/ps, with its pressure corrected to DFT's, to 45% of their starting temperature, and then to 300 K in a few ps. VASP, in r²SCAN+rVV10 without spin, then relaxed each glass's atoms and volume at 0 K. Springs kept the hot anions from pairing. So fast a quench leaves more disorder than a real glass has, and the composition may really crystallise or unmix.", "cell": "Number 4 of 6. One cell's values scatter about the glass's.", "atoms_in_the_cell": {"Al": 9, "N": 27, "O": 31, "Si": 29}, "structure": {"method": "A learned potential's quench, last relaxed in r²SCAN+rVV10 by our DFT code.", "cubic_cell_side_angstrom": 10.422, "positions_angstrom": {"Al": [[10.39, 1.73, 8.11], [4.65, 1.58, 10.42], [3.04, 8.08, 3.09], [7.4, 6.99, 3.72], [1.39, 3.29, 9.6], [1.24, 7.39, 0.37], [2.57, 1.02, 7.62], [9.47, 4.43, 9.82], [2.01, 5.62, 4.83]], "N": [[10.08, 8.32, 0.76], [2.6, 1.66, 3.32], [6.65, 0.33, 2.0], [4.97, 0.09, 4.23], [7.28, 8.47, 0.11], [8.45, 7.3, 5.21], [7.64, 0.7, 4.67], [1.95, 5.58, 6.75], [2.0, 8.69, 1.58], [9.96, 4.48, 1.26], [2.01, 3.15, 0.91], [0.59, 0.69, 1.38], [8.98, 1.94, 6.94], [1.76, 2.83, 7.85], [5.73, 6.12, 9.46], [4.18, 4.36, 7.72], [4.17, 1.66, 8.57], [8.88, 6.29, 9.85], [5.96, 0.49, 9.83], [7.48, 7.3, 7.75], [4.43, 8.85, 2.19], [3.34, 6.46, 3.84], [1.71, 7.5, 8.96], [10.05, 2.54, 9.81], [3.33, 0.69, 0.83], [8.66, 4.48, 8.08], [6.16, 5.58, 3.92]], "O": [[0.37, 6.09, 4.57], [5.16, 3.5, 10.16], [3.99, 7.21, 7.67], [4.18, 3.91, 3.25], [6.78, 8.49, 3.27], [8.63, 0.38, 0.1], [10.05, 6.62, 7.29], [2.74, 3.76, 5.33], [4.89, 5.62, 1.53], [6.3, 8.84, 5.77], [3.81, 8.55, 10.06], [1.77, 5.93, 1.18], [3.51, 9.8, 7.91], [3.02, 1.08, 5.9], [1.02, 0.37, 8.12], [2.34, 9.55, 4.26], [7.34, 3.84, 5.74], [0.0, 0.5, 5.21], [8.49, 4.57, 3.51], [6.57, 2.95, 7.99], [0.58, 8.38, 5.73], [8.58, 9.65, 6.68], [7.28, 4.52, 0.95], [0.8, 4.99, 9.17], [1.57, 4.25, 3.28], [5.83, 0.63, 6.87], [6.63, 2.8, 3.38], [8.29, 6.65, 2.04], [8.78, 1.94, 2.14], [10.37, 9.2, 3.29], [5.74, 8.92, 8.37]], "Si": [[2.81, 3.26, 3.76], [5.71, 9.6, 2.89], [3.45, 9.42, 0.97], [10.04, 7.06, 5.57], [3.16, 8.34, 8.59], [7.95, 3.28, 7.15], [8.65, 7.52, 0.56], [3.33, 0.53, 4.45], [0.45, 9.43, 1.74], [5.8, 4.97, 0.39], [7.69, 8.3, 6.37], [1.19, 4.52, 1.66], [7.13, 10.22, 0.39], [9.61, 1.5, 0.74], [5.07, 3.07, 8.44], [1.12, 6.2, 8.06], [8.56, 4.98, 1.95], [2.09, 1.55, 1.6], [5.2, 0.09, 8.31], [6.17, 0.02, 5.43], [7.05, 4.15, 4.19], [6.56, 7.79, 9.13], [4.62, 5.5, 3.19], [4.65, 5.88, 8.21], [7.48, 1.44, 3.04], [2.56, 4.03, 6.97], [0.69, 9.57, 4.67], [8.62, 6.14, 8.19], [8.9, 0.63, 5.86]]}}, "density": {"method": "The volume that VASP's r²SCAN+rVV10 gave after the learned potential's quench.", "known_error": "It was 4% from the measured density (root mean square) in 45 oxide glasses and dense films.", "g_per_cm3": 2.83}, "thermal_conductivity": {"method": "Calculated by the harmonic theory of Allen and Feldman, in r²SCAN+rVV10 without spin, by our plane-wave PAW DFT code. That relaxed the cell's atoms again at its volume, to 0.003 eV/Å, and found its force constants by perturbation theory, at 500 eV and Γ. They were interpolated to 4×4×4 wavevectors, with the long-ranged forces of the Born charges. A mode's diffusivity sums its couplings to the others by the heat flux, and we gave that sum's delta function a Gaussian's standard deviation of 1.8 meV, which is four spacings of the lower half of the modes. The modes have Bose–Einstein statistics, and the structure is frozen at every temperature. Anharmonicity, the long free paths of sound waves, any electrons' heat and a film's interfaces are left out.", "known_error": "It usually reads low, and it failed its check on films. For about 55 bulk oxide glasses at room temperature, it gave a median 0.8 of the measured value, and 0.65 to 1.1 for eight in ten. About a quarter of those were measured as diffusivities, which we multiplied by our own heat capacities. For 19 oxide and nitride films the median was 0.8 too, but that range was 0.5 to 1.6, and it predicted the changes between one laboratory's films no better than assuming none. In–Zn and In–Ga–Zn oxides read 0.45 to 0.75, and no oxide of Hf or Zr could be checked. Other temperatures are nearly unchecked, and the cold values can be much lower still, as Si₃N₄'s was at 100 K.", "cautions": ["Some of these results are doubtful; see the notes after them."], "at_300_k_w_per_m_k": 1.24, "along_x_y_and_z_at_300_k_w_per_m_k": [1.15, 1.3, 1.27], "by_temperature_w_per_m_k": {"100 K": 0.483, "150 K": 0.758, "200 K": 0.966, "250 K": 1.12, "300 K": 1.24, "400 K": 1.4, "500 K": 1.49, "600 K": 1.55}, "notes_on_the_results": {"cautions": ["In this cell, halving or doubling the Gaussian changes the value at 100 K by 13%."]}}, "dielectric_response": {"method": "Perturbation theory in r²SCAN+rVV10 by our DFT code, on a shifted 2×2×2 mesh, with the ions' part from the harmonic modes at Γ. One soft mode can dominate that part in a cell.", "known_error": "These weren't themselves checked against measurements. In 356 oxide cells both constants were a median 2% above those of a method in VASP, whose static constant erred by about 25% against measured oxides. That one was 1.6 to 1.8 times too high for five of nine films with much La or Zr, and only 0.4 to 0.6 of the four highest measured constants, those of Nb₂O₅, SrTa₂O₆, LaLuO₃ and a bismuth borate.", "electronic_dielectric_constant": 3.15, "static_dielectric_constant": 6.66, "mean_born_charges_e": {"Al": 2.7, "N": -2.23, "O": -1.9, "Si": 3.27}}, "run_times": ["r²SCAN+rVV10 relaxation, perturbation theory with a field and Allen–Feldman sums in our DFT code (96 atoms): 449 s on 16 vCPUs (AMD EPYC)."]}